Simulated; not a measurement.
{"formula": "CsAlSiO4", "space_group": "Pna2_1", "property": "orbital make-up of the electronic states", "method": {"name": "r²SCAN, with Löwdin's projections of the states", "program": "our DFT code", "known_error": "In our tests on 61 crystals, our DFT code and VASP agreed within 0.05 eV on a centre and 1 point on a share nine times in ten, but another choice of orbitals often changes a share by 10 to 60% of itself, and typically moves a centre by 0.1 eV, or by 0.3 for an early metal's d and 0.7 for a metal's p."}, "notes": ["Our DFT code projects the states on free atoms' orbitals, made orthogonal by Löwdin's method, and our own script averages over energy, so counts and shares are approximate.", "A shell's centre is the mean energy of the middle 80% of its filled states, over all its element's atoms, and its marks are the means around their 10% and 90% points. Its count includes its share of the bonds, so a formally empty shell has one too.", "What a shell has below the lowest energy that is counted, as in the 2s bands of N, O and F, is left out, so its count can be short.", "Energies are from the valence-band top, and states are counted down to −12 eV, or −17 for Cs 5p. A shell may have gaps between its marks, so its centre is a mean and needn't be a level. Weight in a distant band can pull a mark far out, and the centre too.", "The shares of the highest filled and the lowest empty state are means over any states that are degenerate with them. Those within 0.3 eV can differ, since a flatter band nearby can outweigh that state.", "The empty d shell of Cs isn't projected on, so the other atoms' shares take in part of that weight.", "These states are calculated without spin–orbit coupling, which would split Cs 5p.", "The remaining notes are on the crystal's structure and ground state.", "The gap in r²SCAN is typically 20 to 30% too narrow, by our tests."], "caution": "Some of these results are doubtful; see the notes after them.", "structure": {"cell": {"a": 8.938, "b": 9.445, "c": 5.435}, "sites": [["Cs", "4a", 0.0007, 0.2017, 0], ["Al", "4a", 0.1833, 0.5842, -0.0087], ["Si", "4a", 0.19, 0.4154, 0.491], ["O", "4a", 0.0099, 0.4116, 0.4908], ["O", "4a", 0.2483, 1.0132, 0.7661], ["O", "4a", 0.2474, 0.7563, 0.9552], ["O", "4a", 0.2481, 0.9808, 0.2486]], "relaxed_in": "r²SCAN", "starting_structure": "a measured one from the Crystallography Open Database"}, "values": {"filled_shells": {"Cs 5p": {"electrons_per_atom": 5.9, "centre_eV": -6.29, "lower_mark_eV": -6.5, "upper_mark_eV": -5.5}, "Al 3p": {"electrons_per_atom": 0.8, "centre_eV": -3.73, "lower_mark_eV": -6.5, "upper_mark_eV": -1.2}, "Si 3p": {"electrons_per_atom": 0.9, "centre_eV": -3.94, "lower_mark_eV": -5.8, "upper_mark_eV": -1.7}, "O 2p": {"electrons_per_atom": 5.2, "centre_eV": -2.25, "lower_mark_eV": -5.5, "upper_mark_eV": -0.4}}, "shares_within_0.3_eV_of_the_valence_band_top_percent": {"O 2p": 98, "the rest": 2}, "shares_within_0.3_eV_of_the_conduction_band_bottom_percent": {"O 2p": 2, "Al 3p": 1, "the rest": 98}, "shares_of_the_highest_filled_state_percent": {"O 2p": 98, "the rest": 2}, "shares_of_the_lowest_empty_state_percent": {"the rest": 100}}, "ground_state": {"method": "r²SCAN", "program": "our DFT code", "energy_above_hull_meV_per_atom": 0, "magnetic_order": "none"}, "notes_on_the_results": {"notes": ["The highest energy at which Cs 5p holds most of the states is −5.98 eV, and the next band begins 0.20 eV above that.", "The rest of the states lies in shells that aren't named, such as most elements' outer s, or in no orbital, as between the atoms. At the conduction-band bottom it is so large that the named shells are a poor description. Most metals' empty p shells aren't projected on, so their neighbours' counts and shares take in part of that weight."]}, "run_times": {"this_property": ["Our DFT code, r²SCAN single point with density of states (28 atoms, 45 k-points, 420-point k-mesh for the density of states): 72 s on 16 vCPUs (AMD EPYC)."]}}